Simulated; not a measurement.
{"formula": "Co2Ni13", "space_group": "P-1", "property": "magnetic moments under pressure", "method": {"name": "r²SCAN, from cells of slightly less and more volume with the shape and atoms relaxed, at 0 K", "program": "dft", "known_error": "In our tests of r²SCAN on three strongly magnetic metals, the net moment's fall with pressure was within 12% of the measured one in two of them, but three times too small in YFe₂, and in 29 crystals whose d ln m/d ln V was 1 or more, another meta-GGA found no magnetic order in half, and typically differed by a factor of two in the rest."}, "notes": ["The remaining notes are on the crystal's structure and ground state.", "r²SCAN puts the magnetic metals Cr, Fe and Co too low in energy beside many of their compounds, so one that has been made can seem unstable, most of all where that element is among its competing phases.", "r²SCAN can give a metal moments that are too large, or that the real one lacks, and can choose the wrong order."], "values": {"log_moment_slope_with_log_volume": 0.64, "hydrostatic_bulk_modulus_GPa": 220}, "structure": {"cell": {"a": 4.259, "b": 6.026, "c": 6.505, "alpha": 107.63, "beta": 96.39, "gamma": 90.19}, "sites": [["Co", "2i", 0.0659, 0.1322, 0.4033], ["Ni", "1a", 0, 0, 0], ["Ni", "2i", 0.1319, 0.2675, 0.8012], ["Ni", "2i", 0.2007, 0.3989, 0.2011], ["Ni", "2i", 0.2653, 0.5342, 0.6003], ["Ni", "2i", 0.3343, 0.6672, 0.9991], ["Ni", "2i", 0.401, 0.7999, 0.3999], ["Ni", "2i", 0.4663, 0.9344, 0.7998]], "relaxed_in": "r²SCAN", "starting_structure": "a calculated one from the Alexandria database"}, "ground_state": {"method": "r²SCAN", "program": "dft", "energy_above_hull_meV_per_atom": 8, "magnetic_order": "ferromagnetic"}, "notes_on_the_results": {"notes": ["With 2% less and more volume (steps of 0.02 in ln V), and the shape and atoms relaxed, in the same magnetic order, the pressure changes by +4.61 and −4.17 GPa, which is a bulk modulus of 220 GPa. Each 1% of volume changes a by 0.33%, b by 0.33% and c by 0.33%, and the angles too.", "The integral of the spin density's size, which is 1.06 μB per atom, changes by −1.28% when squeezed and by +1.29% when stretched, so d ln m/d ln V is 0.64. The net moment changes by −0.129 and +0.131 μB per formula unit."]}, "run_times": {"this_property": ["r²SCAN relaxation in a fixed cell, 11 runs (15 atoms, 576 k-points, spin-polarised): from 64 s (1 step) to 4.0 min (3 steps) on 16 vCPUs, summing to 22 min."]}}